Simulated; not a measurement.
{"formula": "Y2MgS4", "space_group": "Fd-3m", "property": "quasiparticle band gap", "method": {"name": "G₀W₀ from r²SCAN, without phonons or spin–orbit coupling, but for the values that name the coupling", "program": "dft", "known_error": "In our tests on 44 semiconductors without heavy atoms, none an oxide, G₀W₀ from r²SCAN missed the measured band gap by 0.15 eV on average, and was more often too wide."}, "notes": ["For the gap with spin–orbit coupling, each band edge is moved as the coupling moves it in r²SCAN.", "Excitons absorb light below this gap: by some tens of meV in a covalent semiconductor, by up to several tenths of an eV in an oxide, and by 1 to 4 eV where molecular ions or separate groups, such as NO₂⁻ or VO₄³⁻, hold them.", "The DFT code gives the quasiparticle levels, and our own scripts extrapolate them in plane waves and k-points and interpolate them onto a denser mesh of k-points."], "caution": "Some of these results are doubtful; see the notes after them.", "values": {"band_gap_eV": 3.62, "gap_type": "direct", "valence_top_at": "Γ", "conduction_bottom_at": "Γ", "least_direct_gap_eV": 3.62, "numerical_error_eV": 0.07, "quasiparticle_weight_at_valence_top": 0.77, "quasiparticle_weight_at_conduction_bottom": 0.81, "gap_between_the_same_states_in_r²SCAN_eV": 2.27, "gap_between_the_same_states_with_bare_exchange_eV": 9.2, "band_gap_with_spin_orbit_eV": 3.59, "least_direct_gap_with_spin_orbit_eV": 3.59}, "measured": ["Measured on MgY2S4 (monoclinic): band gap 2.38 eV.", "Measured on MgY2S4 (phase not stated): band gap 2.38 eV (monoclinic)."], "structure": {"origin_choice": 2, "cell": {"a": 11.141}, "sites": [["Y", "16c", 0, 0, 0], ["Mg", "8b", 0.375, 0.375, 0.375], ["S", "32e", 0.2456, 0.2456, 0.2456]], "relaxed_in": "r²SCAN", "starting_structure": "a calculated one from the Materials Project"}, "ground_state": {"method": "r²SCAN", "program": "dft", "energy_above_hull_meV_per_atom": 11, "band_gap_eV": 2.27, "magnetic_order": "none"}, "notes_on_the_results": {"notes": ["Those differ slightly, which adds to the error of any difference between the runs, and can by itself fail a check.", "On 16 k-points, with the screening and the empty bands cut off at 100 eV, G₀W₀'s gap is an unconverged 3.37 eV. Extrapolating the mesh, from 8 and 16 points, changes that by +0.04 eV. Extrapolating the basis, by runs with harder PAW files and cutoffs of up to 260 eV on a coarser mesh, and by a remainder that is fitted to higher cutoffs in small cells, changes it by +0.21 eV. The numerical error is about ±0.07 eV, mostly from the basis."]}, "run_times": {"this_property": ["G₀W₀@r²SCAN quasiparticle energies with their ground state, 3 runs (14 atoms, 841 bands, 100 eV screening cutoff): from 12 s (1 k-point) to 69 s (16 k-points) on 4 vCPUs (Intel Xeon), summing to 1.9 min.", "G₀W₀@r²SCAN quasiparticle energies with their ground state, 2 runs (14 atoms, 1 k-point): 90 s (901 bands, 105 eV screening cutoff) and 6.3 min (1,720 bands, 165 eV screening cutoff) on 4 vCPUs (Intel Xeon).", "G₀W₀@r²SCAN quasiparticle energies with their ground state (14 atoms, 1 k-point, 3,347 bands, 260 eV screening cutoff): 7.8 min on 16 vCPUs (Intel Xeon).", "r²SCAN single point with band energies (14 atoms, 3×3×3 k-mesh, bands at 1 k-point): 6 s on 4 vCPUs (Intel Xeon).", "r²SCAN+SOC single point with band energies (14 atoms, 3×3×3 k-mesh, with a search for the band edges over many further k-points): 9 s on 16 vCPUs (Intel Xeon).", "Together these used 2.8 vCPU-hours."]}}